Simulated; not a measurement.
{"formula": "Ba3V2O8", "space_group": "R-3m", "property": "point defect", "of": {"defect": "O vacancy", "site": ["O", "6c", 0, 0, 0.3276]}, "method": {"name": "DD-RSH-CAM supercell at one k-point, with the atoms held where r²SCAN left them after a search in PBEsol, and corrected for its size", "program": "Our DFT code for the hybrid's energies, with VASP 6.6.1 for the search and the defect's orbitals, our DFT code for the band gap and the permittivities, and pydefect 0.10.1 for the correction", "known_error": "Seven anion vacancies' levels were 0.2 eV from measured ones on average. Those checks against measurement, and any on this hybrid's levels in the notes, took its energies from VASP, and weren't repeated with our DFT code's, which are used here."}, "notes": ["Only the nearest neighbours are listed, so longer bonds may be left out.", "The remaining notes are on the crystal's structure and ground state.", "In our tests on thirteen oxides of pentavalent V, the gap in r²SCAN was from 13% narrower than the measured one to 30% wider, and more often wider."], "caution": "Some of these results are doubtful; see the notes after them.", "values": {"host_band_gap_eV": 7.22, "stable_charges": [2, 1, 0], "further_charges_may_be_stable": true, "transition_levels": [{"charges": "+2/+1", "above_valence_band_eV": 3.89, "below_conduction_band_eV": 3.33}, {"charges": "+1/0", "above_valence_band_eV": 4.9, "below_conduction_band_eV": 2.33}]}, "structure": {"cell": {"a": 5.79, "c": 21.344}, "sites": [["Ba", "3a", 0, 0, 0], ["Ba", "6c", 0, 0, 0.2051], ["V", "6c", 0, 0, 0.4072], ["O", "6c", 0, 0, 0.3276], ["O", "18h", 0.161, 0.839, 0.5657]], "relaxed_in": "r²SCAN", "starting_structure": "a measured one from the Crystallography Open Database"}, "ground_state": {"method": "r²SCAN", "program": "our DFT code", "energy_above_hull_meV_per_atom": 0, "magnetic_order": "none"}, "notes_on_the_results": {"notes": ["Charges from +2 to 0 were calculated, in a supercell of 52 atoms whose images lie 9.8 Å apart. There, at one mean-value k-point, away from Γ, VASP relaxed seven defect structures with PBEsol, and then, with r²SCAN, the best at each charge that the defect held. A relaxation stops, often at its first step in the second functional, once it is predicted to gain under 4 meV more in the first or 8 meV in the second, and that gain is counted. One that runs out of steps may have up to 50 meV left. The size correction (after Kumagai and Oba) uses a static permittivity of 10 to 24 by axis. Of two sites it is on the one that is lowest at a charge of +2, by 0.38 eV in PBEsol. Its other charges were started only there, and on another site its levels may differ.", "VASP then ran DD-RSH-CAM on three of the defect's structures and on the perfect cell, with the atoms held. Those are the states that were stable in r²SCAN or might become so, and the hybrid hasn't tested any other charge. The valence-band top is the perfect cell's highest level, moved by r²SCAN's step from its k-point to the true top, and the gap of 7.2 eV is DD-RSH-CAM's by our DFT code. DD-RSH-CAM's share of exact exchange falls from 100% at short range to 27% at long range, which is the inverse of the crystal's electronic permittivity, and is half way between at 0.3 Å. Where a band edge is made of d levels whose shell isn't full, DD-RSH-CAM's gap can be far too wide: by 1 to 3 eV in the monoxides from MnO to NiO (Liu et al., 2020, J. Phys.: Condens. Matter 32, 015502). In our tests it is 0.7 eV too wide in TiO₂, whose shell is empty, and in LiCoO₂, whose cobalt has no moment, it is 6.5 eV where HSE06 gives 4.2. Our DFT code then ran each of VASP's DD-RSH-CAM supercells again, with its own PAW files, starting from VASP's spins, and sought no other spin. The hybrid's energies and forces, the potentials for its size corrections and the perfect cell's levels are all our DFT code's. VASP's runs give only the shapes and heights of the defect's orbitals, which decide whether a state counts, and the atoms' shares of the spin.", "As the Fermi level rises through the gap, the defect's charge goes from +2 to +1, then 0. (+2/+1) lies 3.89 eV above the valence-band top and 3.33 eV below the conduction-band bottom. (+1/0) lies 4.90 eV above the valence-band top and 2.33 eV below the conduction-band bottom. No negative state was found to be stable in the gap.", "Counting from the valence-band top, the study from r²SCAN's energies, in HSE06's gap of 5.4 eV, has (+2/+1) at 3.31 eV; (+1/0) at 3.75 eV. That puts (+2/+1) 2.08 eV and (+1/0) 1.64 eV below HSE06's conduction-band bottom.", "At a charge of +2, one O atom nearby moves 1.7 Å, to lie between two empty sites, and then has 2 V at 1.85 Å, while 2 other O atoms move 1.1 to 1.2 Å towards the site. At a charge of +1, with one unpaired electron and 78% of the atoms' spin on one V, its nearest V (at first 1.70 Å away) moves about 0.05 Å outwards. At a charge of 0, its nearest V (at first 1.70 Å away) moves about 0.1 Å outwards.", "At a charge of +2, DD-RSH-CAM leaves a force of 1.9 eV/Å, net of any in the perfect cell, on an atom, so that state might gain up to some tenths of an eV by relaxing.", "No run was made at a negative charge, since the search stops where PBEsol shows no level of the defect's own for more electrons, so such a state isn't ruled out."]}, "run_times": {"this_property": ["Our DFT code, r²SCAN DFPT permittivity and Born charges with their ground state (13 atoms, 4×4×4 k-mesh, 4×4×4 k-mesh for the density and further k-points of its own for the field's response): 6 s on 16 vCPUs (AMD EPYC).", "Our DFT code, RPA@r²SCAN dielectric matrix at one q-point with its ground state (13 atoms, 4 k-points, 862 empty bands, 150 eV screening cutoff): 9 s on 16 vCPUs (AMD EPYC).", "Our DFT code, DD-RSH-CAM single point (13 atoms, 25 k-points): 22 s on 16 vCPUs (AMD EPYC).", "Our DFT code, DD-RSH-CAM's screened stand-in single point with band energies (13 atoms, 25 k-points, bands at 3 k-points): 34 s on 16 vCPUs (AMD EPYC).", "Our DFT code, r²SCAN single point (13 atoms, 4×4×4 k-mesh): 16 s on 4 vCPUs (Intel Xeon Platinum 8488C).", "Our DFT code, HSE06 single point with band energies (13 atoms, 25 k-points, bands at 3 k-points): 24 s on 16 vCPUs (AMD EPYC).", "Our DFT code, r²SCAN single point with band energies (13 atoms, 108 k-points, bands at 4 k-points): 6 s on 4 vCPUs (AMD EPYC).", "Our DFT code, r²SCAN DFPT Γ-point phonons, permittivity and Born charges with their ground state (13 atoms, 4×4×4 k-mesh, 4×4×4 k-mesh for the density and further k-points of its own for the field's response): 41 s on 4 vCPUs (AMD EPYC 9R45).", "pydefect, finite-size charge corrections, 11 runs: 2 to 5 s each on 4 vCPUs, summing to 25 s.", "Our DFT code, DD-RSH-CAM single point of a supercell, 4 runs (1 k-point): from 2.1 min (51 atoms) to 7.7 min (51 atoms, spin-polarised) on 4 vCPUs (Intel Xeon), summing to 19 min.", "Its runs, timed or not, include those on the perfect crystal, and the semilocal search for the defect's structures."]}}